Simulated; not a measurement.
{"title": "A matched pair for the selective deposition of Ru: Ru(EtCp)₂, with pyridine as the inhibitor, on TiN(100) and on Si₃N₄", "precursor": "Ru(EtCp)₂ [bis(ethylcyclopentadienyl)ruthenium]", "inhibitor": "pyridine", "co-reactant": "H₂ [hydrogen]", "series": ["Selective deposition: each precursor, after pyridine, on two surfaces. The first is bare TiN(100), and the second is amorphous Si₃N₄ with 4.3 NH₂ and 4.3 NH per nm²", "Selective deposition: Ru(EtCp)₂ [bis(ethylcyclopentadienyl)ruthenium], after each inhibitor, on two surfaces. The first is bare TiN(100), and the second is amorphous Si₃N₄ with 4.3 NH₂ and 4.3 NH per nm²"], "method": "Plane-wave PAW DFT, on periodic slabs. Learned potentials quenched any glass and proposed the poses and paths, and r²SCAN+rVV10 refined the lowest, so it gives the structures, bond lengths and charges. The other functionals' energies are single points on those structures, with hybrids only where the slab has a gap. A lower pose or path may exist, and only a few sorts of first reaction were searched. On a layer those were up to three sorts at what is left of the surface, and one attack on the inhibitor.", "known_errors": "Such calculations failed our test of whether they predict a measured selectivity. A kinetic rule, which we fixed beforehand, turned their energies into a call of growth on one surface, on the other, or with no selectivity. It was right for 22 of 50 published cases (44%), where always saying “no selectivity” is right for 25. Of the 25 selective cases it got 6 and had 3 backwards, and it called 9 of the other 25 selective. Where all the functionals agreed it was right for 19 of 38. On 24 further cases it got 11, as does that same guess. This tests the slabs, the energies and that rule together, and says nothing of any one energy's accuracy. The simpler comparisons of rates that are given here weren't tested themselves, and neither they nor the methods' agreement should be read as a forecast of whether or where a film grows. Each surface is one small, ideal patch, which is taken to stay as it is. A rate is that of the most reactive site that was found, however scarce, so a face with few such sites can seem as reactive as one with many. Steps, grain boundaries, dirt, later reactions, the precursor's decomposition in the gas and the growth of nuclei are left out, so a ratio of first steps' rates isn't a film's selectivity. This method's transition states missed our check against measurements: r²SCAN+rVV10 put 18 of 19, mostly of small molecules on silicon and metals, lower against the gas than experiments do, and was off by 0.38 eV on average (76% of their mean size, or 3.7 decades in a rate at 250 °C), and rev-vdW-DF2 by 0.30 eV (59%). A second check judged r²SCAN+rVV10's mean errors by pass marks that we fixed beforehand. Its measurements are mostly of small molecules, and its desorptions mostly of weakly bound ones, near 200 K. The 55 free-energy barriers to desorption from metals were 22% off, mostly too high, which passes, but is no better than guessing one value for all (rev-vdW-DF2 was 30% off, mostly too low, and misses). Without Au and Ag r²SCAN+rVV10's error is 32%, which would miss. The 31 on bare oxides and graphite were 18% off, which passes (rev-vdW-DF2 was 29% off, and misses). The 20 prefactors of desorption were 1.5 decades off, mostly too high, which only just passes, but is no better than guessing one value for all. The 16 free-energy barriers to a first reaction on metals were 26% off, mostly too low, which misses (rev-vdW-DF2 was 26% off, mostly too low, and misses). The 14 free-energy barriers to a layer's decomposition on metals were 51% off, mostly too high, which misses, and is no better than guessing one value for all (rev-vdW-DF2 was 50% off, and misses). The worst was four times too high, in a perfect layer that left its fragments no free site, and 3 more layers gave no value. The 10 chances that a precursor reacts at a collision were 4.2 decades off, too high in 8, which misses, and is no better than guessing one value for all (rev-vdW-DF2 was 4.0 decades off, too high in 8, and misses). About half of those references are our estimates from the dose that saturates a face, whereas the calculation is for its best site. The 12 chances that H₂ or CH₄ reacts at a collision with a metal were 1.6 decades off, too high in 12, which passes (rev-vdW-DF2 was 1.0 decades off, too high in 10, and passes). The 43 full layers' densities were 27% off, which misses. On metals the outcome was right for 42 of 43 molecules that react on heating, and 18 of 27 that leave whole, which misses. Another 5 of its slowest cases hadn't ended. No rate was checked for a precursor of Mo, Ru or Hf, on a native oxide, or for any precursor on a layer. The Si₃N₄ slab isn't in its lowest form. The values here count from the slab as it was prepared, unless they say otherwise.", "definitions": "Energies are electronic ones, in eV, with no zero-point term. A binding energy, a top and a reaction energy count from the surface and the molecule apart, and are negative where they lie lower. A reaction's top is its highest saddle, or what stands in for one, and its products may lie higher still. Its barrier is that top above the whole molecule's bound state, as it's given. No barrier was searched between that state and the gas or a path's start, so the desorption barrier is taken as the binding's size. A reaction's values are those of the site where its path was followed, and its product may lie lower at another. A table of the fastest reaction's rates takes each method's own fastest at each temperature. But on a layer each reaction's way in from the gas was followed too, and gives the top where it's the harder step. A layer's loss counts from the intact layer, with any co-reactant apart. It's that of one of the better-held molecules, so a weaker one may go sooner, and the last ones later. A method that has no value for it is given r²SCAN+rVV10's in the fates. Those and the uptakes are a freshly dosed layer's, before any co-reactant. A star marks what is bound to the surface, and ·H a molecule or ligand that has taken up a hydrogen.", "rates": {"about": "Rates are by transition-state theory, from each named method's energies on r²SCAN+rVV10's structures, with a value for each temperature. The spread is the range of the methods' logarithms. rev-vdW-DF2 and optB88-vdW are close kin, so their agreement shows little. Gases are ideal, with their translation, rigid rotation, symmetry number and spin. Calculated vibrations are r²SCAN+rVV10's harmonic ones, of the whole molecule and of the surface's light atoms that it engages. A small imaginary one counts as real, and any under 50 cm⁻¹ is raised to that. Estimated vibrations come from a rule of ours, which turns a gas's rigid motions into soft vibrations and is fitted to calculated ones, so their prefactors are only typical ones. On 919 calculated states, most of them outside that fit, it misses the free energy's thermal part by 12% on average (about 13-fold in a rate at 280 °C), and by far more with bulky ligands, so it's shifted to match a like calculated state where there is one. For a bulky precursor that is bonded or reacting on an insulator's layer, that shift instead comes from fits of ours to how tightly its structure is held, made on about 4,000 calculated states. With each face left out in turn, they miss those states' thermal part by 5% on average (about threefold in a rate at 250 °C). They're less sure in the most crowded states, and at a top that is no saddle. On a conductor's layer the same fits are used, and are less sure, since they were made on insulators. They're corrected there by half of their mean miss on the clean face, for that precursor or else for others. Every site is taken to cover 0.2 nm², to match the calculated one, to ignore its neighbours and to trap each molecule that strikes it while it's empty. Desorption follows from that by detailed balance. “At once” marks a constant over kT/h, about 10¹³ s⁻¹, where this theory fails and no spread is given. A reaction's rate is how fast an unreacted site is converted for good, if that were its only reaction. A product can fall back until its by-product leaves, or until a further step uses it up, which is assumed to take a second. Only the time that a site spends unreacted is counted, so a rate can exceed that step's. A layer's group that leaves as a molecule counts as lost only once it's in the gas. An H atom that splits off an arriving molecule on a metal is assumed not to return. The rate includes the wait for a molecule, so it can't exceed the collisions, and methods that all reach that limit may still differ on the barrier. Tunnelling, other conformers and a weakly bound molecule's free gliding are left out, so the spread isn't the whole error. These are single steps on an ideal face, and not rates of growth.", "celsius": [150, 250, 350], "pressures_Pa": {"precursor": 10, "inhibitor": 100, "co-reactant": 100}}, "surfaces": {"TiN(100)": {"is": "bare TiN(100)", "work_function_eV": {"r²SCAN+rVV10": 2.79}}, "Si₃N₄": {"is": "amorphous Si₃N₄ with 4.3 NH₂ and 4.3 NH per nm²", "note": "This is one patch of 1.2 nm² of one glass, whose sites differ from each other and from other patches'. Its top has tetrahedra that share an edge, which may be unusually reactive.", "slab's_band_edges_from_the_vacuum_eV": {"r²SCAN+rVV10": {"highest_filled": -4.53, "lowest_empty": -0.76}, "HSE06-D3(BJ)": {"highest_filled": -5.15, "lowest_empty": -0.75}}}}, "precursor_on_the_clean_surfaces": {"TiN(100)": {"cell": "1.16 nm², 104 atoms before the gas, 3×3 k-points and 510 eV", "doubts": ["Some of these results are doubtful; see the notes after them."], "whole_molecule": {"held_by": "no bond or hydrogen bond, going by distances", "shortest_distances_Å": {"its C to the face's Ti": 2.78}, "bader_charge_of_the_bound_molecule_e": -0.08, "binding_energy_eV": {"r²SCAN+rVV10": -1.09, "rev-vdW-DF2": -0.86, "optB88-vdW": -1.1, "spread": "0.24 eV (22%)"}, "vibrations": "calculated", "desorption": {"log10_prefactor_per_second_at_250_C": 17.9, "log10_rate_constant_per_second": {"r²SCAN+rVV10": [5.9, 8.2, 9.8], "rev-vdW-DF2": [8.6, 10.4, 11.6], "optB88-vdW": [5.8, 8.2, 9.7], "spread": [2.8, 2.2, 1.9]}}}, "fastest_reaction_by_r²SCAN+rVV10_at_250_C": {"equation": "Ru(EtCp)₂ → C₁₄H₁₇Ru* + H*, by C–H scission, on the face's metal atoms", "doubts": ["Some of these results are doubtful; see the notes after them."], "sort": "scission of one of its C–H bonds on the face's metal atoms", "lengths_at_its_top_Å": {"C–H, parting": 2.07}, "bader_charge_of_the_gas's_atoms_at_its_end_e": -1.14, "reaction_energy_eV": {"r²SCAN+rVV10": -0.68, "rev-vdW-DF2": -0.2, "optB88-vdW": -0.58, "spread": "0.48 eV (71%)"}, "vibrations": "calculated", "log10_prefactor_per_second_at_250_C": 13.2, "notes_on_the_results": {"doubts": ["By r²SCAN+rVV10 at 250 °C its H could return within a second, so its rate holds only if that H is carried off.", "On its path the molecule comes near its periodic image, so the values include that contact.", "Its reaction energy is that of a lower form of the product, to which no way was calculated."]}}, "other_reactions": [{"equation": "Ru(EtCp)₂ → C₁₄H₁₇Ru* + H*, by C–H scission, with the H going to the face's N", "doubts": ["Some of these results are doubtful; see the notes after them."], "r²SCAN+rVV10": {"reaction_energy_eV": -0.38}, "notes_on_the_results": {"doubts": ["At 250 °C its product mostly falls back.", "On its path the molecule comes near its periodic image, so the values include that contact."]}}, {"equation": "Ru(EtCp)₂ → Ru(EtCp)* + EtCp*", "r²SCAN+rVV10": {"reaction_energy_eV": -1.98}}], "notes_on_the_results": {"doubts": ["The program warned of the electronic state or energy of the bound molecule (density in vacuum)."]}}, "Si₃N₄": {"cell": "1.16 nm², 105 atoms before the gas, 1×1 k-points and 510 eV", "doubts": ["Some of these results are doubtful; see the notes after them."], "whole_molecule": {"held_by": "no bond or hydrogen bond, going by distances", "shortest_distances_Å": {"its H to the face's Si": 2.65}, "bader_charge_of_the_bound_molecule_e": -0.01, "binding_energy_eV": {"r²SCAN+rVV10": -0.91, "rev-vdW-DF2": -0.8, "optB88-vdW": -1.08, "HSE06-D3(BJ)": -1.05, "ωB97M-V": -1.04, "spread": "0.28 eV (31%)"}, "vibrations": "calculated", "desorption": {"log10_prefactor_per_second_at_250_C": 17.6, "log10_rate_constant_per_second": {"r²SCAN+rVV10": [8.0, 9.8, 11.0], "rev-vdW-DF2": [9.3, 10.9, 12.0], "optB88-vdW": [6.0, 8.2, 9.7], "HSE06-D3(BJ)": [6.3, 8.5, 9.9], "ωB97M-V": [6.5, 8.6, 10.0], "spread": [3.3, 2.7, 2.3]}}}, "fastest_reaction_by_r²SCAN+rVV10_at_250_C": {"equation": "N–H* + Ru(EtCp)₂ → N–Ru(EtCp)* + EtCpH", "doubts": ["Some of these results are doubtful; see the notes after them."], "sort": "exchange of its EtCp with the face's N–H", "lengths_at_its_top_Å": {"N–H, parting": 1.43, "H–C, forming": 1.29, "Ru–N, forming": 2.11}, "reaction_energy_with_the_by_product_in_the_gas_eV": {"r²SCAN+rVV10": 1.74, "rev-vdW-DF2": 1.67, "optB88-vdW": 1.47, "HSE06-D3(BJ)": 1.69, "ωB97M-V": 1.82, "spread": "0.35 eV (20%)"}, "desorption_barrier_of_the_by_product_eV": {"r²SCAN+rVV10": 0.66, "rev-vdW-DF2": 0.56, "optB88-vdW": 0.74, "HSE06-D3(BJ)": 0.54, "ωB97M-V": 0.48, "spread": "0.26 eV (39%)"}, "vibrations": "calculated", "log10_prefactor_per_second_at_250_C": 12.3, "notes_on_the_results": {"doubts": ["A stretch of its way has no located saddle, and a higher one may lie there.", "A path with a saddle 0.18 eV lower was passed over, for its poorer product or its other stages."]}}, "notes_on_the_results": {"doubts": ["The bound molecule comes within 2.7 Å of its periodic image, so its energy includes that contact."]}}}, "inhibitor_on_the_clean_surfaces": {"TiN(100)": {"cell": "1.16 nm², 104 atoms before the gas, 3×3 k-points and 510 eV", "whole_molecule": {"held_by": "1 bond between its N and the face's Ti and 1 bond between its C and the face's Ti", "shortest_distances_Å": {"its N to the face's Ti": 2.06, "its C to the face's Ti": 2.26}, "its_most_stretched_bond": "C–C, by 6%", "bader_charge_of_the_bound_molecule_e": -1.06, "binding_energy_eV": {"r²SCAN+rVV10": -1.34, "rev-vdW-DF2": -0.94, "optB88-vdW": -1.07, "spread": "0.40 eV (30%)"}, "vibrations": "calculated", "desorption": {"log10_prefactor_per_second_at_250_C": 18.2, "log10_rate_constant_per_second": {"r²SCAN+rVV10": [2.6, 5.6, 7.6], "rev-vdW-DF2": [7.4, 9.5, 10.9], "optB88-vdW": [5.8, 8.2, 9.8], "spread": [4.8, 3.9, 3.3]}}}, "fastest_reaction_by_r²SCAN+rVV10_at_250_C": {"equation": "pyridine → C₅H₄N* + H*, by C–H scission, on the face's metal atoms", "doubts": ["Some of these results are doubtful; see the notes after them."], "sort": "scission of one of its C–H bonds on the face's metal atoms", "lengths_at_its_top_Å": {"C–H, parting": 1.75}, "bader_charge_of_the_gas's_atoms_at_its_end_e": -1.12, "reaction_energy_eV": {"r²SCAN+rVV10": -0.69, "rev-vdW-DF2": -0.35, "optB88-vdW": -0.56, "spread": "0.34 eV (49%)"}, "vibrations": "calculated", "log10_prefactor_per_second_at_250_C": 14.2, "notes_on_the_results": {"doubts": ["By r²SCAN+rVV10 at 250 °C its H could return within a second, so its rate holds only if that H is carried off."]}}, "other_reactions": [{"equation": "pyridine → C₅H₄N* + H*, by C–H scission, with the H going to the face's N", "r²SCAN+rVV10": {"reaction_energy_eV": -0.17}, "notes_on_the_results": {"doubts": ["At 250 °C its product mostly falls back."]}}]}, "Si₃N₄": {"cell": "1.16 nm², 105 atoms before the gas, 1×1 k-points and 510 eV", "whole_molecule": {"held_by": "1 bond between its N and the face's Si", "shortest_distances_Å": {"its N to the face's Si": 2.22}, "bader_charge_of_the_bound_molecule_e": 0.0, "binding_energy_eV": {"r²SCAN+rVV10": -0.68, "rev-vdW-DF2": -0.63, "optB88-vdW": -0.75, "HSE06-D3(BJ)": -0.72, "ωB97M-V": -0.72, "spread": "0.12 eV (18%)"}, "vibrations": "calculated", "desorption": {"log10_prefactor_per_second_at_250_C": 17.0, "log10_rate_constant_per_second": {"r²SCAN+rVV10": [10.3, 11.6, 12.4], "rev-vdW-DF2": [10.9, 12.1, 12.9], "optB88-vdW": [9.5, 10.9, 11.9], "HSE06-D3(BJ)": [9.8, 11.2, 12.1], "ωB97M-V": [9.8, 11.2, 12.1], "spread": [1.4, 1.2, 1.0]}}}, "reactions": "None was found, of the sorts that are searched."}}, "inhibitor_layers": {"TiN(100)": {"form": "a layer of C₅H₄N from pyridine, held by C–Ti and N–Ti bonds (pyridine → C₅H₄N* + ½ H₂)", "doubts": ["Some of these results are doubtful; see the notes after them."], "molecules_in_the_cell": 8, "molecules_per_nm2": 4.5, "height_Å": 5.4, "bonds_to_the_face": {"C–Ti": {"for_each_molecule": 1.0, "mean_Å": 2.22}, "N–Ti": {"for_each_molecule": 1.0, "mean_Å": 2.19}}, "share_of_the_face_hidden_from_above": 0.89, "widest_opening_from_above_Å": 1.6, "widest_opening_with_one_missing_Å": 2.1, "energy_of_adding_the_first_eV": {"r²SCAN+rVV10": -0.8, "rev-vdW-DF2": -0.61, "optB88-vdW": -0.74, "spread": "0.19 eV (24%)"}, "loss_by_H₂": {"equation": "C₅H₄N* + H₂ → pyridine + H*", "reaction_energy_with_the_by_product_in_the_gas_eV": {"r²SCAN+rVV10": 0.79, "rev-vdW-DF2": 0.69, "optB88-vdW": 0.88, "spread": "0.19 eV (24%)"}, "vibrations": "calculated", "log10_rate_per_molecule_per_second": {"r²SCAN+rVV10": [-2.2, -1.1, -0.3], "rev-vdW-DF2": [-2.5, -1.3, -0.6], "optB88-vdW": [-3.0, -1.7, -0.9], "spread": [0.8, 0.6, 0.6]}}, "notes_on_the_results": {"doubts": ["The program warned of the cell with 1 molecule (density in vacuum).", "The program warned of the cell with 2 molecules (density in vacuum).", "The program warned of the cell with 3 molecules (density in vacuum).", "The program warned of the cell with 4 molecules (density in vacuum).", "The program warned of the cell with 5 molecules (density in vacuum).", "The program warned of the cell with 6 molecules (density in vacuum).", "The program warned of the cell with 7 molecules (density in vacuum).", "The program warned of the cell with 8 molecules (density in vacuum).", "The program warned of the cell with 9 molecules (density in vacuum).", "The program warned of the layer with a hole (density in vacuum)."]}}, "Si₃N₄": {"no_layer": "No layer was built, since by r²SCAN+rVV10 the whole molecule leaves within a second even at 100 °C, and no reaction that was found would leave a lasting product within an hour at 1 kPa and up to 400 °C."}}, "precursor_on_a_full_layer": {"TiN(100)": {"cell": "1.78 nm², with 240 atoms in the slab and its layer, 2×2 k-points and a cutoff of 510 eV", "not_searched": ["The clean face's reaction Ru(EtCp)₂ → Ru(EtCp)* + EtCp* wasn't searched here.", "The clean face's reaction Ru(EtCp)₂ → C₁₄H₁₇Ru* + H*, by C–H scission, with the H going to the face's N wasn't searched here.", "The products of scission of one of its C–H bonds on the face's metal atoms didn't keep their bonds as DFT relaxed them."], "whole_molecule": {"held_by": "no bond or hydrogen bond, going by distances", "shortest_distances_Å": {"its Ru to an inhibitor's H": 2.99}, "height_of_its_Ru_above_the_undisturbed_layer's_highest_heavy_atom_Å": 3.1, "bader_charge_of_the_bound_molecule_e": 0.02, "binding_energy_eV": {"r²SCAN+rVV10": -0.7, "rev-vdW-DF2": -0.6, "optB88-vdW": -0.85, "spread": "0.25 eV (36%)"}, "vibrations": "estimated", "desorption": {"log10_prefactor_per_second_at_250_C": 18.2, "log10_rate_constant_per_second": {"r²SCAN+rVV10": [11.2, 12.6, "at once"], "rev-vdW-DF2": [12.4, "at once", "at once"], "optB88-vdW": [9.4, 11.1, 12.2], "spread": [3.0, null, null]}}}}}, "precursor_on_a_layer_with_one_molecule_missing": {"TiN(100)": {"cell": "1.78 nm², with 230 atoms in the slab and its layer, 2×2 k-points and a cutoff of 510 eV", "not_searched": ["The clean face's reaction Ru(EtCp)₂ → Ru(EtCp)* + EtCp* wasn't searched here.", "The clean face's reaction Ru(EtCp)₂ → C₁₄H₁₇Ru* + H*, by C–H scission, with the H going to the face's N wasn't searched here.", "The products of scission of one of its C–H bonds on the face's metal atoms didn't keep their bonds as DFT relaxed them."], "whole_molecule": {"held_by": "no bond or hydrogen bond, going by distances", "shortest_distances_Å": {"its H to an inhibitor's C": 2.65}, "height_of_its_Ru_above_the_undisturbed_layer's_highest_heavy_atom_Å": 3.2, "bader_charge_of_the_bound_molecule_e": 0.01, "binding_energy_eV": {"r²SCAN+rVV10": -0.66, "rev-vdW-DF2": -0.57, "optB88-vdW": -0.82, "spread": "0.25 eV (38%)"}, "vibrations": "estimated", "desorption": {"log10_prefactor_per_second_at_250_C": 18.2, "log10_rate_constant_per_second": {"r²SCAN+rVV10": [11.7, 13.0, "at once"], "rev-vdW-DF2": [12.7, "at once", "at once"], "optB88-vdW": [9.8, 11.4, 12.5], "spread": [2.9, null, null]}}}}}, "comparison": {"about": "These are calculated steps on ideal slabs, and no forecast of whether or where a film grows, even where the methods agree. A rule that we built on such steps called 22 of 50 published cases of selective deposition rightly (44%), where always saying “no selectivity” gets 25. What follows comes from the same states as the rates above. The precursor's uptake is how often an empty site gains it for at least a second. Where the bound molecule stays that long, every collision is assumed to count, less any that a calculated saddle before that state turns back. Otherwise it's the collisions times the chance of its likeliest reaction that leaves its central atom there. It has a range where a product can fall back or carry that atom off, or where the whole molecule, if it ignored its neighbours, would fill most sites but leaves within a second, as the further step that uses that state up takes a second or no time. Where r²SCAN+rVV10 has a by-product leave within that second, its calculated exit is the further step, and gives no range. By our own criterion the inhibitor stays where a lone molecule takes the layer's form within 100 s at 100 Pa, and then can't return to the gas within a second. A form that loses an H to a metal, or an acidic one to a bare metallic nitride's N or a metal's adsorbed O (whose hop to the metal is assumed), stays instead unless it's over 0.2 eV uphill in free energy, with that H adsorbed or gone as H₂ at 0.1 Pa, and always where we lack the H's energy. The layer is then taken to be complete, unless heat removes one of its molecules, or takes one over the top of a scission on a metal (other than a β hydrogen's), within a second, which may only thin it, and the precursor then has no rate. Nor has it where a form that wouldn't last crosses such a top, or loses one of two fragments other than H, sooner than it returns to the gas. Otherwise, where no form stays the surface is taken to be clean, though a few molecules may still break there, and where only another form does, whose layer wasn't calculated, the precursor has no rate. A layer is full by our own cut-off on what a further molecule gains, and a missing molecule's site is as it was before the inhibitor came. Further bonds, cross-links and reactions of a molecule's leftover ligands are left out, and only a few sorts of loss were searched. A form that has given off a by-product is assumed not to return, though on a hydroxylated oxide it might, by taking a neighbouring OH's proton.", "the_inhibitor's_fate": {"TiN(100)": {"note": "These leave out its decomposition, which has no calculated rate.", "r²SCAN+rVV10": ["stays unless it decomposes", "stays unless it decomposes", "stays unless it decomposes"], "rev-vdW-DF2": ["stays unless it decomposes", "stays unless it decomposes", "stays but may not fill its layer"], "optB88-vdW": ["stays unless it decomposes", "stays unless it decomposes", "stays unless it decomposes"]}, "Si₃N₄": {"r²SCAN+rVV10": ["doesn't stay", "doesn't stay", "doesn't stay"], "rev-vdW-DF2": ["doesn't stay", "doesn't stay", "doesn't stay"], "optB88-vdW": ["doesn't stay", "doesn't stay", "doesn't stay"], "HSE06-D3(BJ)": ["doesn't stay", "doesn't stay", "doesn't stay"], "ωB97M-V": ["doesn't stay", "doesn't stay", "doesn't stay"]}}, "log10_of_the_precursor's_uptake_on_TiN(100)_over_that_on_Si₃N₄": {"without the inhibitor": {"r²SCAN+rVV10": ["16.6 to 21.8", "13.5 to 17.7", "11.4 to 15.0"], "rev-vdW-DF2": ["14.8 to 18.7", "12.1 to 15.2", "10.2 to 12.9"], "optB88-vdW": ["14.2 to 17.1", "11.6 to 13.9", "9.8 to 11.8"], "spread": [4.7, 3.8, 3.2]}}, "at_250_C": {"the inhibitor": "By r²SCAN+rVV10, on TiN(100) the inhibitor stays unless it decomposes, and on Si₃N₄ it doesn't stay. On TiN(100) the layer's form lasts only if the H that it loses is carried off. On TiN(100) H₂ removes a better-held molecule of the layer in about 10^1 s (C₅H₄N* + H₂ → pyridine + H*, +0.8 eV). What that leaves can differ from the calculated gap. On TiN(100) no rate is given for the layer's loss by heat.", "without the inhibitor": "By r²SCAN+rVV10, on TiN(100) the precursor is taken up by reacting (Ru(EtCp)₂ → C₁₄H₁₇Ru* + H*, by C–H scission, on the face's metal atoms), at about 10^-3 s⁻¹, or at about 10^1 s⁻¹ if the product of another path (Ru(EtCp)₂ → C₁₄H₁₇Ru* + H*, by C–H scission, with the H going to the face's N), which can fall back, is used up at once. On TiN(100) that holds only if the H that it loses doesn't return. On Si₃N₄ the precursor is taken up by reacting (N–H* + Ru(EtCp)₂ → N–Ru(EtCp)* + EtCpH), at under 10^-10 s⁻¹. On Si₃N₄ part of that reaction's way has no calculated top, so the rate may be too high. On Si₃N₄ that reaction may have an easier way than the one that is given, so the rate may be too low. Its calculated uptake is at least tenfold faster on TiN(100) by all 3 methods."}}, "run_times": {"about": "Measured hours of all the calculations that this pair draws on, most of which other records share. A card is a GPU.", "programs": ["dft", "dft", "PET-MAD-S 1.6.0", "simple-dftd3 1.7"], "r²SCAN+rVV10": {"core_hours": 1129.21, "card_hours": 0.33}, "rev-vdW-DF2": {"core_hours": 96.18}, "optB88-vdW": {"core_hours": 108.04}, "HSE06-D3(BJ)": {"core_hours": 0.1, "card_hours": 0.04}, "ωB97M-V": {"core_hours": 0.29, "card_hours": 0.07}, "searches, and other runs": {"core_hours": 512.27, "card_hours": 0.15}}}